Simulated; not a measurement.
{"formula": "GdTl3", "space_group": "Pm-3m", "property": "electric field gradients and quadrupole couplings", "method": {"name": "r²SCAN", "program": "dft", "known_error": "In our tests on 74 crystals, none a known magnet or with a U, 83 quadrupole couplings lay typically 10% from the measured ones, but small ones can be far off, and in four salts with nearly degenerate d orbitals Fe's Mössbauer splittings were mostly 1.6 to 3 times too large."}, "notes": ["The gradients are for atoms at rest. Vzz is the tensor's principal value of largest size.", "Spin–orbit coupling is left out, which can move the gradients at and beside Gd and Tl. In our tests it moved some heavy elements' by next to nothing, and Bi's in Bi₂Se₃ by over half.", "We haven't compared a gradient at Tl with measurement, so the known error doesn't cover it.", "The remaining notes are on the crystal's structure and ground state.", "r²SCAN can choose the wrong magnetic order in a metal."], "caution": "Some of these results are doubtful; see the notes after them.", "values": {"sites": {"Gd": {"Vzz_1e21_V_per_m2": null}, "Tl": {"Vzz_1e21_V_per_m2": 28.4, "asymmetry": 0.01, "Vzz_axis": "along ⟨100⟩"}}}, "structure": {"cell": {"a": 4.749}, "sites": [["Gd", "1a", 0, 0, 0], ["Tl", "3c", 0, 0.5, 0.5]], "relaxed_in": "r²SCAN", "starting_structure": "a measured one from the Crystallography Open Database"}, "ground_state": {"method": "r²SCAN", "program": "dft", "energy_above_hull_meV_per_atom": 0, "magnetic_order": "antiferromagnetic"}, "notes_on_the_results": {"notes": ["In 10²¹ V/m², Vzz comes out as −0.26 (asymmetry 0.00) at Gd. That isn't given as a value, since it changes much with the k-points.", "Among the atoms of Tl, Vzz lies along 3 different directions.", "By Löwdin's projections, Tl's p orbital along the axis of Vzz holds 0.50 electrons, and the two across it 0.68 each on average. These counts move charge from anions to cations, so they compare only between sites with like neighbours, and to about 0.03 electron. In our tests an imbalance of under 0.2 electron followed the gradient poorly.", "The gradients are those of the magnetic state, whose order, uneven filling of the orbitals or slight distortion can give a site a gradient or an asymmetry that the structure's symmetry forbids. Where it makes a site's atoms differ, the largest is given. Vzz runs from +27.1 to +28.4 at Tl."]}, "run_times": {"this_property": ["r²SCAN single point with electric field gradients, 2 runs (8 atoms, spin-polarised): 19 s (882 k-points) and 35 s (1,728 k-points) on 16 vCPUs (AMD EPYC).", "r²SCAN single point (8 atoms, 432 k-points, spin-polarised): 42 s on 4 vCPUs (AMD EPYC).", "Together these used 17 vCPU-minutes."]}}